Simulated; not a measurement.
{"formula": "La3FeGaS7", "space_group": "P6_3", "property": "magnetic ground state among collinear orders", "method": {"name": "r²SCAN", "program": "dft", "known_error": "On insulators without a U in our tests, it told rightly whether a magnet has a net moment or is an antiferromagnet in 124 of 135, missed measured ordered moments by 0.4 μB on average, and gave an order to 9 of 22 that really have none. Its competing phases and elements may have used one too. Put on one zero, their energies agreed within 0.13 meV per atom in nine of ten, but about one magnetic run in fifty ended in another state."}, "notes": ["The moments are spins alone, and a site's is that within a sphere whose radius is about 0.4 of its atom's shortest bond."], "caution": "Some of these results are doubtful; see the notes after them.", "structure": {"cell": {"a": 10.194, "c": 6.095}, "sites": [["La", "6c", 0.1426, 0.3738, 0], ["Fe", "2a", 0, 0, 0.207], ["Ga", "2b", "1/3", "2/3", 0.5801], ["S", "2b", "1/3", "2/3", 0.2133], ["S", "6c", 0.0886, 0.2287, 0.451], ["S", "6c", 0.0983, 0.5791, 0.7264]], "relaxed_in": "r²SCAN", "starting_structure": "a measured one from the Crystallography Open Database"}, "values": {"magnetic_order": "antiferromagnetic", "kind_of_order_is_decided_in_this_method": false, "net_moment_μB_per_formula_unit": 0.0, "site_moments_μB": {"Fe": [3.36, -3.36]}, "list_of_orders_from_another_structure_or_filling": [{"order": "spins opposed in all of the Fe–Fe pairs at 3.13 Å and 2/3 at 10.10 Å", "energy_meV_per_magnetic_atom": -246}, {"order": "spins opposed in half of the Fe–Fe pairs at 3.13 Å and 2/3 at 10.10 Å", "energy_meV_per_magnetic_atom": -218}, {"order": "spins opposed in none of the Fe–Fe pairs at 3.13 Å and 2/3 at 10.10 Å", "energy_meV_per_magnetic_atom": -196}, {"order": "the ground state's order (spins opposed in all of the Fe–Fe pairs at 3.13 Å and none at 10.10 Å)", "energy_meV_per_magnetic_atom": -74}, {"order": "parallel spins", "energy_meV_per_magnetic_atom": 0}]}, "ground_state": {"method": "r²SCAN", "program": "dft", "energy_above_hull_meV_per_atom": 0}, "notes_on_the_results": {"notes": ["By their coarse meshes of k-points, the list's energies can be several meV off.", "The magnetic order is undecided, since the states that were compared may fill their orbitals differently. The values are for the one that ends lowest. Spins are opposed in all of the Fe–Fe pairs at 3.05 Å. The spins form alternating (001) layers, 3.0 Å apart.", "This is the lowest state found from 11 collinear starts. The list's distances and energies, per Fe, are from rougher runs with fewer k-points, on the structure to which parallel spins first relaxed. With the two compared states relaxed and with the full k-points, this state lies 63 meV per Fe below parallel spins. The order that is lowest in the list ends 0.1 meV per Fe above this one. The list leaves out further states, from −62 up. In the list, the states at −74 and 0 are metals.", "The starting structure's symmetry leaves electrons in a partly filled degenerate level, which this order's lower symmetry splits. Parallel spins weren't found with it split alike, so the difference between the two isn't a coupling of spins alone.", "A distortion to a lower symmetry strains the crystal by up to 0.6% and shifts atoms by up to 0.04 Å, which is averaged out in the structure that is given. Before that averaging, Fe has 6 S at 2.50 to 2.57 Å.", "The list is from before parallel spins gained 159 meV per Fe, so its differences hold much of that gain, and aren't couplings of the spins.", "Without a U, the gap in r²SCAN of a compound with moments on an open d shell can be several times too narrow."]}}